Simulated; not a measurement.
{"formula": "Pd2AuAl2", "space_group": "Cmc2_1", "property": "relaxed structure and formation energy", "method": {"name": "r²SCAN", "program": "dft", "known_error": "On alloys and other crystals with few anions or none in our tests, it missed measured formation enthalpies by 0.05 eV per atom and volumes by 1.5% on average. Its competing phases and elements may have used any of our builds. Put on one zero, their energies agreed within 0.13 meV per atom in nine of ten, but about one magnetic run in fifty ended in another state."}, "notes": ["A learned potential took the relaxation's first steps, and DFT finished it. No distortion of lower symmetry was looked for, except any that an order of spins or orbitals brings, so the crystal may be unstable against one.", "The values with spin–orbit coupling rest on a further run, with no atom moved. All the others leave it out.", "The hull is built from a list of measured and predicted phases of these elements, in the same method. Most of those were relaxed by a learned potential and then loosely by DFT, which in a few left the potential's cell as it was.", "In our tests the cohesive energies of 22 transition metals missed by 0.4 eV per atom on average, and a compound carries its elements' errors in proportion.", "The states at the Fermi level are averaged over about 0.1 eV.", "A label such as Pd1 counts that element's sites, in the structure's order.", "The formation energy is relative to fcc Pd (ferromagnetic in r²SCAN, unlike the real metal; the moments lower that metal by about 10 meV per Pd atom), fcc Au and fcc Al.", "Our list of phases has no other structure of this formula, so none was compared."], "structure": {"cell": {"a": 4.117, "b": 13.746, "c": 5.416}, "sites": [["Pd", "4a", 0, 0.026, 0], ["Pd", "4a", 0, 0.1741, 0.3923], ["Au", "4a", 0, 0.3746, 0.2332], ["Al", "4a", 0, 0.2113, 0.9342], ["Al", "4a", 0, 0.4298, 0.7516]], "relaxed_in": "r²SCAN", "before_relaxation": {"source": "a calculated one from the Alexandria database", "space_group": "Cmc2_1", "cell": {"a": 4.163, "b": 13.861, "c": 5.445}, "sites": [["Pd", "4a", 0, 0.0256, 0], ["Pd", "4a", 0, 0.1752, 0.3922], ["Au", "4a", 0, 0.3757, 0.2328], ["Al", "4a", 0, 0.2113, 0.9304], ["Al", "4a", 0, 0.429, 0.7499]]}}, "values": {"formation_energy_eV_per_atom": -0.663, "energy_above_hull_meV_per_atom": 81, "cohesive_energy_eV_per_atom": 4.42, "band_gap_eV": 0.0, "states_at_fermi_level_per_eV_per_atom": 0.32, "unenhanced_sommerfeld_coefficient_mJ_per_K2_per_mol_of_atoms": 0.75, "density_g_per_cm3": 10.05, "volume_Å3_per_atom": 15.32, "magnetic_order": "none", "formation_energy_with_spin_orbit_eV_per_atom": -0.671, "band_gap_with_spin_orbit_eV": 0.0, "states_at_fermi_level_with_spin_orbit_per_eV_per_atom": 0.32, "dimensions_of_bonding": 3, "is_polar": true, "nearest_neighbours_Å": {"Pd–Al": 2.53, "Au–Al": 2.61}, "neighbours": {"Pd1": "5 Al (2 at 2.54, 1 at 2.57 and 2 at 2.79 Å), 4 Pd (2 at 2.80, 1 at 2.81 and 1 at 2.94 Å) and 4 Au (2 at 2.86 and 2 at 3.19 Å)", "Pd2": "6 Al (5 at 2.53 to 2.62 and 1 at 2.98 Å), 2 Pd at 2.81 and 2.94 Å and 3 Au (2 at 2.85 and 1 at 2.89 Å)", "Au": "6 Al at 2.61 to 2.91 Å and 7 Pd at 2.85 to 3.19 Å", "Al1": "5 Pd (4 at 2.53 to 2.60 and 1 at 2.98 Å), 3 Au (2 at 2.61 and 1 at 2.77 Å) and 1 Al at 3.16 Å", "Al2": "6 Pd (2 at 2.54, 2 at 2.62 and 2 at 2.79 Å), 3 Au (1 at 2.69, 1 at 2.72 and 1 at 2.91 Å) and 1 Al at 3.16 Å"}, "lowest_mixture_of_other_formulas": [{"formula": "PdAuAl", "space_group": "P-62m", "share_of_atoms": 0.6, "formation_energy_eV_per_atom": -0.622, "structure_is_by_analogy": true}, {"formula": "PdAl", "space_group": "P2_13", "share_of_atoms": 0.4, "formation_energy_eV_per_atom": -0.926, "structure_is_from": "the Materials Project"}], "energy_above_that_mixture_meV_per_atom": 81}, "notes_on_the_results": {"notes": ["No lower state came from starting with parallel spins."]}, "run_times": {"relaxation_and_ground_state": ["The learned potential PET-MAD, first guess at the structure, which DFT may not use (10 atoms): 13 s on 4 vCPUs (AMD EPYC).", "r²SCAN single point, 5 runs (10 atoms): from 21 s (200 k-points, light settings) to 62 s (576 k-points) on 4 vCPUs (Intel Xeon), summing to 2.9 min.", "r²SCAN relaxation, 2 runs (10 atoms): 16 s (240 k-points, 6 steps) and 33 s (576 k-points, 5 steps) on 16 vCPUs (Intel Xeon).", "r²SCAN single point with band energies (10 atoms, 320 k-points, bands at 235 k-points): 47 s on 16 vCPUs (Intel Xeon).", "r²SCAN single point with density of states (10 atoms, 144 k-points, 1,152-point k-mesh for the density of states): 13 s on 16 vCPUs (Intel Xeon).", "r²SCAN+SOC single point with density of states (10 atoms, 144 k-points, 1,152-point k-mesh for the density of states): 47 s on 16 vCPUs (Intel Xeon).", "Together these used 54 vCPU-minutes."]}}